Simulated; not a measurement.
{"series": "dissociative adsorption, as the crystal changes (reaction: SiH₄(g) → SiH₃* + H*; face: (000-1)-2×2 with metal adatoms; cover of the other sites: none; site: an adatom and the nearest rest atom)", "what_changes": "the crystal", "about": "These values are gathered from the members' own records, and the series may have further members that aren't given here. A pair of members is compared in the methods that have both. The methods disagree on it if two put it in opposite orders, each by more than any stated margin, and it's otherwise too close to tell if one is within that margin. Signs are counted likewise. A percentage is null where the mean size is within the margin. Agreement between methods doesn't show that they're right.", "quantities": [{"quantity": "the barrier from the lowest earlier minimum on the surface to the saddle, in eV", "methods_and_checks": ["Plane-wave PAW DFT on slabs in the DFT code, with no zero-point terms. A learned potential proposed the structures, r²SCAN+rVV10 converged them, and any other method is a single point on those. This sort of step missed our check against measurements. Against 3 measured activation energies of hydrides' and HCl's sticking on Si(001) and Ge(001), with zero-point terms added and the lowest of our mechanisms for each, r²SCAN+rVV10 was off by 0.33 eV on average (98% of their mean size), and too low in each. On the same structures the error was 0.26 eV (77%) in HSE06-D3(BJ), 0.21 eV (62%) in rev-vdW-DF2, 0.19 eV (57%) in RPBE. An apparent activation energy of sticking is only a rough measure of the saddle's energy from the gas. RPBE has no dispersion term, so can put a state that dispersion binds, as it does a large adsorbed molecule, far too high. The methods' agreement is therefore also counted without it."], "members": [{"member": "AlN, at an adatom and the nearest rest atom (bare Al and bare N)", "note": "Its own record lists a doubt. Its reaction energy is for the product in which SiH₃ goes to the N rest atom and H to the Al adatom, and its other values are for a path on which SiH₃ goes to the Al adatom and H to the N rest atom.", "r²SCAN+rVV10": 0.19, "HSE06-D3(BJ)": 0.15, "rev-vdW-DF2": 0.13, "RPBE": 0.15, "ωB97M-V": 0.33}, {"member": "GaN, at an adatom and the nearest rest atom (bare Ga and bare N)", "note": "Its own record lists a doubt. Its reaction energy is for the product in which SiH₃ goes to the N rest atom and H to the Ga adatom, and its other values are for a path on which SiH₃ goes to the Ga adatom and H to the N rest atom.", "r²SCAN+rVV10": 0.19, "HSE06-D3(BJ)": 0.11, "rev-vdW-DF2": 0.16, "RPBE": 0.23}, {"member": "InN, at an adatom and the nearest rest atom (bare In and bare N)", "r²SCAN+rVV10": 0.0, "HSE06-D3(BJ)": 0.01, "rev-vdW-DF2": 0.0, "RPBE": 0.0}], "agreement": {"margin": 0.03, "all methods but RPBE": {"on_each_member's_sign": {"agree": 2, "disagree": 0, "too_close_to_tell": 1}, "on_each_pair's_order": {"agree": 2, "disagree": 0, "too_close_to_tell": 1}}, "all methods": {"on_each_member's_sign": {"agree": 2, "disagree": 0, "too_close_to_tell": 1}, "on_each_pair's_order": {"agree": 2, "disagree": 1}}, "HSE06-D3(BJ) against r²SCAN+rVV10": {"on_each_member's_sign": {"agree": 2, "disagree": 0, "too_close_to_tell": 1}, "on_each_pair's_order": {"agree": 2, "disagree": 0, "too_close_to_tell": 1}, "mean_difference": -0.0367, "mean_absolute_difference_as_percent_of_the_mean_size": 34.2, "mean_absolute_difference_in_changes_between_members_as_percent_of_their_mean_size": 47.4}, "rev-vdW-DF2 against r²SCAN+rVV10": {"on_each_member's_sign": {"agree": 2, "disagree": 0, "too_close_to_tell": 1}, "on_each_pair's_order": {"agree": 2, "disagree": 0, "too_close_to_tell": 1}, "mean_difference": -0.03, "mean_absolute_difference_as_percent_of_the_mean_size": 23.7, "mean_absolute_difference_in_changes_between_members_as_percent_of_their_mean_size": 31.6}, "RPBE against r²SCAN+rVV10": {"on_each_member's_sign": {"agree": 2, "disagree": 0, "too_close_to_tell": 1}, "on_each_pair's_order": {"agree": 2, "disagree": 0, "too_close_to_tell": 1}, "mean_difference": 0.0, "mean_absolute_difference_as_percent_of_the_mean_size": 21.1, "mean_absolute_difference_in_changes_between_members_as_percent_of_their_mean_size": 42.1}}}, {"quantity": "the largest rise on the whole way from the reactants to the products, any desorption included, in eV", "methods_and_checks": ["Plane-wave PAW DFT on slabs in the DFT code, with no zero-point terms. A learned potential proposed the structures, r²SCAN+rVV10 converged them, and any other method is a single point on those. This sort of step missed our check against measurements. Against 3 measured activation energies of hydrides' and HCl's sticking on Si(001) and Ge(001), with zero-point terms added and the lowest of our mechanisms for each, r²SCAN+rVV10 was off by 0.33 eV on average (98% of their mean size), and too low in each. On the same structures the error was 0.26 eV (77%) in HSE06-D3(BJ), 0.21 eV (62%) in rev-vdW-DF2, 0.19 eV (57%) in RPBE. An apparent activation energy of sticking is only a rough measure of the saddle's energy from the gas. RPBE has no dispersion term, so can put a state that dispersion binds, as it does a large adsorbed molecule, far too high. The methods' agreement is therefore also counted without it."], "members": [{"member": "AlN, at an adatom and the nearest rest atom (bare Al and bare N)", "note": "Its own record lists a doubt. Its reaction energy is for the product in which SiH₃ goes to the N rest atom and H to the Al adatom, and its other values are for a path on which SiH₃ goes to the Al adatom and H to the N rest atom.", "r²SCAN+rVV10": 0.19, "HSE06-D3(BJ)": 0.15, "rev-vdW-DF2": 0.13, "RPBE": 0.15, "ωB97M-V": 0.33}, {"member": "GaN, at an adatom and the nearest rest atom (bare Ga and bare N)", "note": "Its own record lists a doubt. Its reaction energy is for the product in which SiH₃ goes to the N rest atom and H to the Ga adatom, and its other values are for a path on which SiH₃ goes to the Ga adatom and H to the N rest atom.", "r²SCAN+rVV10": 0.19, "HSE06-D3(BJ)": 0.11, "rev-vdW-DF2": 0.16, "RPBE": 0.28}, {"member": "InN, at an adatom and the nearest rest atom (bare In and bare N)", "r²SCAN+rVV10": 0.0, "HSE06-D3(BJ)": 0.01, "rev-vdW-DF2": 0.0, "RPBE": 0.07}], "agreement": {"margin": 0.03, "all methods but RPBE": {"on_each_member's_sign": {"agree": 2, "disagree": 0, "too_close_to_tell": 1}, "on_each_pair's_order": {"agree": 2, "disagree": 0, "too_close_to_tell": 1}}, "all methods": {"on_each_member's_sign": {"agree": 2, "disagree": 0, "too_close_to_tell": 1}, "on_each_pair's_order": {"agree": 2, "disagree": 1}}, "HSE06-D3(BJ) against r²SCAN+rVV10": {"on_each_member's_sign": {"agree": 2, "disagree": 0, "too_close_to_tell": 1}, "on_each_pair's_order": {"agree": 2, "disagree": 0, "too_close_to_tell": 1}, "mean_difference": -0.0367, "mean_absolute_difference_as_percent_of_the_mean_size": 34.2, "mean_absolute_difference_in_changes_between_members_as_percent_of_their_mean_size": 47.4}, "rev-vdW-DF2 against r²SCAN+rVV10": {"on_each_member's_sign": {"agree": 2, "disagree": 0, "too_close_to_tell": 1}, "on_each_pair's_order": {"agree": 2, "disagree": 0, "too_close_to_tell": 1}, "mean_difference": -0.03, "mean_absolute_difference_as_percent_of_the_mean_size": 23.7, "mean_absolute_difference_in_changes_between_members_as_percent_of_their_mean_size": 31.6}, "RPBE against r²SCAN+rVV10": {"on_each_member's_sign": {"agree": 2, "disagree": 0, "too_close_to_tell": 1}, "on_each_pair's_order": {"agree": 2, "disagree": 0, "too_close_to_tell": 1}, "mean_difference": 0.04, "mean_absolute_difference_as_percent_of_the_mean_size": 52.6, "mean_absolute_difference_in_changes_between_members_as_percent_of_their_mean_size": 68.4}}}, {"quantity": "the saddle's energy from the gas, in eV", "methods_and_checks": ["Plane-wave PAW DFT on slabs in the DFT code, with no zero-point terms. A learned potential proposed the structures, r²SCAN+rVV10 converged them, and any other method is a single point on those. This sort of step missed our check against measurements. Against 3 measured activation energies of hydrides' and HCl's sticking on Si(001) and Ge(001), with zero-point terms added and the lowest of our mechanisms for each, r²SCAN+rVV10 was off by 0.33 eV on average (98% of their mean size), and too low in each. On the same structures the error was 0.26 eV (77%) in HSE06-D3(BJ), 0.21 eV (62%) in rev-vdW-DF2, 0.19 eV (57%) in RPBE. An apparent activation energy of sticking is only a rough measure of the saddle's energy from the gas. RPBE has no dispersion term, so can put a state that dispersion binds, as it does a large adsorbed molecule, far too high. The methods' agreement is therefore also counted without it."], "members": [{"member": "AlN, at an adatom and the nearest rest atom (bare Al and bare N)", "note": "Its own record lists a doubt. Its reaction energy is for the product in which SiH₃ goes to the N rest atom and H to the Al adatom, and its other values are for a path on which SiH₃ goes to the Al adatom and H to the N rest atom.", "r²SCAN+rVV10": -0.47, "HSE06-D3(BJ)": -0.65, "rev-vdW-DF2": -0.42, "RPBE": -0.02, "ωB97M-V": -0.35}, {"member": "GaN, at an adatom and the nearest rest atom (bare Ga and bare N)", "note": "Its own record lists a doubt. Its reaction energy is for the product in which SiH₃ goes to the N rest atom and H to the Ga adatom, and its other values are for a path on which SiH₃ goes to the Ga adatom and H to the N rest atom.", "r²SCAN+rVV10": -0.25, "HSE06-D3(BJ)": -0.45, "rev-vdW-DF2": -0.15, "RPBE": 0.28}, {"member": "InN, at an adatom and the nearest rest atom (bare In and bare N)", "r²SCAN+rVV10": -0.77, "HSE06-D3(BJ)": -0.99, "rev-vdW-DF2": -0.55, "RPBE": 0.07}], "agreement": {"margin": 0.03, "all methods but RPBE": {"on_each_member's_sign": {"agree": 3, "disagree": 0}, "on_each_pair's_order": {"agree": 3, "disagree": 0}}, "all methods": {"on_each_member's_sign": {"agree": 0, "disagree": 2, "too_close_to_tell": 1}, "on_each_pair's_order": {"agree": 2, "disagree": 1}}, "HSE06-D3(BJ) against r²SCAN+rVV10": {"on_each_member's_sign": {"agree": 3, "disagree": 0}, "on_each_pair's_order": {"agree": 3, "disagree": 0}, "mean_difference": -0.2, "mean_absolute_difference_as_percent_of_the_mean_size": 40.3, "mean_absolute_difference_in_changes_between_members_as_percent_of_their_mean_size": 7.7}, "rev-vdW-DF2 against r²SCAN+rVV10": {"on_each_member's_sign": {"agree": 3, "disagree": 0}, "on_each_pair's_order": {"agree": 3, "disagree": 0}, "mean_difference": 0.123, "mean_absolute_difference_as_percent_of_the_mean_size": 24.8, "mean_absolute_difference_in_changes_between_members_as_percent_of_their_mean_size": 32.7}, "RPBE against r²SCAN+rVV10": {"on_each_member's_sign": {"agree": 0, "disagree": 2, "too_close_to_tell": 1}, "on_each_pair's_order": {"agree": 2, "disagree": 1}, "mean_difference": 0.607, "mean_absolute_difference_as_percent_of_the_mean_size": 122.1, "mean_absolute_difference_in_changes_between_members_as_percent_of_their_mean_size": 75.0}}}, {"quantity": "the adsorption energy, in eV", "methods_and_checks": ["Plane-wave PAW DFT on slabs in the DFT code, with no zero-point terms. A learned potential proposed the structures, r²SCAN+rVV10 converged them, and any other method is a single point on those. This sort of step missed our check against measurements. Against 3 measured activation energies of hydrides' and HCl's sticking on Si(001) and Ge(001), with zero-point terms added and the lowest of our mechanisms for each, r²SCAN+rVV10 was off by 0.33 eV on average (98% of their mean size), and too low in each. On the same structures the error was 0.26 eV (77%) in HSE06-D3(BJ), 0.21 eV (62%) in rev-vdW-DF2, 0.19 eV (57%) in RPBE. An apparent activation energy of sticking is only a rough measure of the saddle's energy from the gas. RPBE has no dispersion term, so can put a state that dispersion binds, as it does a large adsorbed molecule, far too high. The methods' agreement is therefore also counted without it."], "members": [{"member": "AlN, at an adatom and the nearest rest atom (bare Al and bare N)", "note": "Its own record lists a doubt. Its reaction energy is for the product in which SiH₃ goes to the N rest atom and H to the Al adatom, and its other values are for a path on which SiH₃ goes to the Al adatom and H to the N rest atom.", "r²SCAN+rVV10": -0.66, "HSE06-D3(BJ)": -0.8, "rev-vdW-DF2": -0.55, "RPBE": -0.17, "ωB97M-V": -0.68}, {"member": "GaN, at an adatom and the nearest rest atom (bare Ga and bare N)", "note": "Its own record lists a doubt. Its reaction energy is for the product in which SiH₃ goes to the N rest atom and H to the Ga adatom, and its other values are for a path on which SiH₃ goes to the Ga adatom and H to the N rest atom.", "r²SCAN+rVV10": -0.45, "HSE06-D3(BJ)": -0.57, "rev-vdW-DF2": -0.31, "RPBE": 0.05}, {"member": "InN, at an adatom and the nearest rest atom (bare In and bare N)", "r²SCAN+rVV10": -0.77, "HSE06-D3(BJ)": -1.0, "rev-vdW-DF2": -0.56, "RPBE": 0.07}], "agreement": {"margin": 0.03, "all methods but RPBE": {"on_each_member's_sign": {"agree": 3, "disagree": 0}, "on_each_pair's_order": {"agree": 2, "disagree": 0, "too_close_to_tell": 1}}, "all methods": {"on_each_member's_sign": {"agree": 1, "disagree": 2}, "on_each_pair's_order": {"agree": 1, "disagree": 1, "too_close_to_tell": 1}}, "HSE06-D3(BJ) against r²SCAN+rVV10": {"on_each_member's_sign": {"agree": 3, "disagree": 0}, "on_each_pair's_order": {"agree": 3, "disagree": 0}, "mean_difference": -0.163, "mean_absolute_difference_as_percent_of_the_mean_size": 26.1, "mean_absolute_difference_in_changes_between_members_as_percent_of_their_mean_size": 34.4}, "rev-vdW-DF2 against r²SCAN+rVV10": {"on_each_member's_sign": {"agree": 3, "disagree": 0}, "on_each_pair's_order": {"agree": 2, "disagree": 0, "too_close_to_tell": 1}, "mean_difference": 0.153, "mean_absolute_difference_as_percent_of_the_mean_size": 24.5, "mean_absolute_difference_in_changes_between_members_as_percent_of_their_mean_size": 31.2}, "RPBE against r²SCAN+rVV10": {"on_each_member's_sign": {"agree": 1, "disagree": 2}, "on_each_pair's_order": {"agree": 1, "disagree": 1, "too_close_to_tell": 1}, "mean_difference": 0.61, "mean_absolute_difference_as_percent_of_the_mean_size": 97.3, "mean_absolute_difference_in_changes_between_members_as_percent_of_their_mean_size": 109.4}}}, {"quantity": "the reaction energy, in eV", "methods_and_checks": ["Plane-wave PAW DFT on slabs in the DFT code, with no zero-point terms. A learned potential proposed the structures, r²SCAN+rVV10 converged them, and any other method is a single point on those. This sort of step missed our check against measurements. Against 3 measured activation energies of hydrides' and HCl's sticking on Si(001) and Ge(001), with zero-point terms added and the lowest of our mechanisms for each, r²SCAN+rVV10 was off by 0.33 eV on average (98% of their mean size), and too low in each. On the same structures the error was 0.26 eV (77%) in HSE06-D3(BJ), 0.21 eV (62%) in rev-vdW-DF2, 0.19 eV (57%) in RPBE. An apparent activation energy of sticking is only a rough measure of the saddle's energy from the gas. RPBE has no dispersion term, so can put a state that dispersion binds, as it does a large adsorbed molecule, far too high. The methods' agreement is therefore also counted without it."], "members": [{"member": "AlN, at an adatom and the nearest rest atom (bare Al and bare N)", "note": "Its own record lists a doubt. In RPBE another of its products lies lower. Its reaction energy is for the product in which SiH₃ goes to the N rest atom and H to the Al adatom, and its other values are for a path on which SiH₃ goes to the Al adatom and H to the N rest atom.", "r²SCAN+rVV10": -3.06, "HSE06-D3(BJ)": -3.36, "rev-vdW-DF2": -2.85, "RPBE": -2.27, "ωB97M-V": -3.28}, {"member": "GaN, at an adatom and the nearest rest atom (bare Ga and bare N)", "note": "Its own record lists a doubt. In RPBE another of its products lies lower. Its reaction energy is for the product in which SiH₃ goes to the N rest atom and H to the Ga adatom, and its other values are for a path on which SiH₃ goes to the Ga adatom and H to the N rest atom.", "r²SCAN+rVV10": -3.28, "HSE06-D3(BJ)": -3.58, "rev-vdW-DF2": -2.97, "RPBE": -2.32}, {"member": "InN, at an adatom and the nearest rest atom (bare In and bare N)", "r²SCAN+rVV10": -3.27, "HSE06-D3(BJ)": -3.61, "rev-vdW-DF2": -2.87, "RPBE": -2.29}], "agreement": {"margin": 0.03, "all methods but RPBE": {"on_each_member's_sign": {"agree": 3, "disagree": 0}, "on_each_pair's_order": {"agree": 1, "disagree": 0, "too_close_to_tell": 2}}, "all methods": {"on_each_member's_sign": {"agree": 3, "disagree": 0}, "on_each_pair's_order": {"agree": 1, "disagree": 0, "too_close_to_tell": 2}}, "HSE06-D3(BJ) against r²SCAN+rVV10": {"on_each_member's_sign": {"agree": 3, "disagree": 0}, "on_each_pair's_order": {"agree": 2, "disagree": 0, "too_close_to_tell": 1}, "mean_difference": -0.313, "mean_absolute_difference_as_percent_of_the_mean_size": 9.8, "mean_absolute_difference_in_changes_between_members_as_percent_of_their_mean_size": 18.2}, "rev-vdW-DF2 against r²SCAN+rVV10": {"on_each_member's_sign": {"agree": 3, "disagree": 0}, "on_each_pair's_order": {"agree": 1, "disagree": 0, "too_close_to_tell": 2}, "mean_difference": 0.307, "mean_absolute_difference_as_percent_of_the_mean_size": 9.6, "mean_absolute_difference_in_changes_between_members_as_percent_of_their_mean_size": 86.4}, "RPBE against r²SCAN+rVV10": {"on_each_member's_sign": {"agree": 3, "disagree": 0}, "on_each_pair's_order": {"agree": 1, "disagree": 0, "too_close_to_tell": 2}, "mean_difference": 0.91, "mean_absolute_difference_as_percent_of_the_mean_size": 28.4, "mean_absolute_difference_in_changes_between_members_as_percent_of_their_mean_size": 86.4}}}]}